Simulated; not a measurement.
{"formula": "Rb8Sb2Po", "space_group": "Immm", "property": "electric field gradients and quadrupole couplings", "method": {"name": "r²SCAN+rVV10", "program": "dft", "known_error": "In our tests on 74 crystals, 83 quadrupole couplings of various elements lay typically 10% from the measured ones, and within 25% four times in five, though small ones can be far off."}, "notes": ["The gradients are for atoms at rest. Vzz is the tensor's principal value of largest size. A coupling is the size of eQVzz/h, for the isotope's tabulated quadrupole moment Q (Stone, IAEA, INDC(NDS)-0833, 2021). A site's number counts its element's sites in the structure's order.", "Spin–orbit coupling is left out, which can move the gradients at and beside Sb and Po. In our tests it moved some heavy elements' by next to nothing, and Bi's in Bi₂Se₃ by over half.", "We haven't compared a gradient at Po with measurement, so the known error doesn't cover it.", "The remaining notes are on the crystal's structure and ground state.", "Nearly all the compounds of Po from which the hull is built are copies of like elements' compounds, so a missing competing phase is likelier than usual.", "Without spin–orbit coupling, a narrow gap in r²SCAN+rVV10 of a compound of Sb, Te, Hg or Tl can be too wide as well as too narrow."], "structure": {"cell": {"a": 6.101, "b": 8.853, "c": 18.395}, "sites": [["Rb", "4g", 0, 0.2845, 0], ["Rb", "4i", 0, 0, 0.1768], ["Rb", "8l", 0, 0.2319, 0.3443], ["Sb", "4j", 0.5, 0, 0.319], ["Po", "2b", 0, 0.5, 0.5]], "relaxed_in": "r²SCAN+rVV10", "starting_structure": "a guess, made by putting other elements into another crystal's structure, with its cell estimated from like compounds, by learned potentials and a fit to DFT's volumes"}, "values": {"sites": {"Rb1": {"Vzz_1e21_V_per_m2": -3.19, "asymmetry": 0.24, "isotope": "87Rb", "quadrupole_coupling_size_MHz": 10.3, "highest_NQR_line_MHz": 5.2}, "Rb2": {"Vzz_1e21_V_per_m2": -1.66, "asymmetry": 0.41, "isotope": "87Rb", "quadrupole_coupling_size_MHz": 5.37, "highest_NQR_line_MHz": 2.76}, "Rb3": {"Vzz_1e21_V_per_m2": 1.69, "asymmetry": 0.49, "isotope": "87Rb", "quadrupole_coupling_size_MHz": 5.45, "highest_NQR_line_MHz": 2.83}, "Sb": {"Vzz_1e21_V_per_m2": -5.43, "asymmetry": 0.05, "Vzz_axis": "along a", "isotope": "121Sb", "quadrupole_coupling_size_MHz": 71.3, "highest_NQR_line_MHz": 21.4}, "Po": {"Vzz_1e21_V_per_m2": 19.0, "asymmetry": 0.08}}}, "ground_state": {"method": "r²SCAN+rVV10", "program": "dft", "energy_above_hull_meV_per_atom": 0, "magnetic_order": "none"}, "notes_on_the_results": {"notes": ["By Löwdin's projections, Sb's p orbital along the axis of Vzz holds 1.62 electrons, and the two across it 1.59 each on average. These counts move charge from anions to cations, so they compare only between sites with like neighbours, and to about 0.03 electron. In our tests an imbalance of under 0.2 electron followed the gradient poorly."]}, "run_times": {"this_property": ["r²SCAN+rVV10 single point with electric field gradients (11 atoms, 72 k-points): 39 s on 4 vCPUs (Intel Xeon).", "r²SCAN+rVV10 single point (11 atoms, 72 k-points): 56 s on 4 vCPUs (Intel Xeon).", "Together these used 6.3 vCPU-minutes."]}}